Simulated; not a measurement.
{"formula": "C12H18BrN4O3Re", "space_group": "P-1", "property": "Bader charges", "method": {"name": "r²SCAN+rVV10, with Bader's analysis of the density", "program": "our DFT code", "known_error": "In our tests on over 100 crystals, our DFT code's and VASP's mean charges of an element differed by 0.01 e in the median, and by about 0.3 e at most, in perchlorates, where our DFT code's match a calculation with all the electrons."}, "notes": ["Sites are numbered by element in the order of the structure's list, and are given only where an element's atoms differ by 0.05 e or more.", "A Bader charge is not an oxidation state: in a salt it's usually smaller, and in an alloy it also counts how the atoms share the space.", "Our own script averages the atoms' charges, and gives any maximum of the density on a bond between two like atoms of a non-metal or metalloid to those atoms.", "The values leave out spin–orbit coupling.", "The remaining notes are on the crystal's structure and ground state.", "In a crystal of molecules, the gap in r²SCAN+rVV10 was typically 35 to 45% narrower than by G₀W₀ in our tests."], "structure": {"cell": {"a": 8.543, "b": 9.008, "c": 10.378, "alpha": 90.13, "beta": 84.39, "gamma": 75.09}, "sites": [["N", "2i", 0.1101, 0.202, 0.1376], ["N", "2i", 0.3212, 0.954, 0.2942], ["N", "2i", 0.3621, 0.3463, 0.1468], ["N", "2i", 0.3626, 0.0882, 0.3166], ["H", "2i", -0.0124, 0.2528, 0.136], ["H", "2i", 0.0148, 0.014, 0.1032], ["H", "2i", 0.0691, 1.0072, 0.3383], ["H", "2i", 0.1233, 0.3711, 0.0008], ["H", "2i", 0.1572, 0.8357, 0.2487], ["H", "2i", 0.1773, 0.1828, 0.9334], ["H", "2i", 0.2254, 0.9787, 0.0589], ["H", "2i", 0.3234, 0.8073, 0.7251], ["H", "2i", 0.2979, 0.1798, 0.6648], ["H", "2i", 0.3266, 0.456, 0.1137], ["H", "2i", 0.2867, 0.8977, 0.5766], ["H", "2i", 0.3789, 0.6612, 0.1904], ["H", "2i", 0.4245, 0.2807, 0.9483], ["H", "2i", 0.4301, 0.1272, 0.0559], ["H", "2i", 0.4802, 0.3338, 0.1654], ["H", "2i", 0.4561, 0.7391, 0.5843], ["H", "2i", 0.4395, 0.4069, 0.7343], ["H", "2i", 0.3695, 0.6366, 0.3601], ["Re", "2i", 0.1849, 0.3116, 0.3083], ["C", "2i", 0.0369, 0.5049, 0.2808], ["C", "2i", 0.0272, 0.263, 0.432], ["C", "2i", 0.1274, 0.0335, 0.1328], ["C", "2i", 0.1608, 0.955, 0.2595], ["C", "2i", 0.1882, 0.2523, 0.0169], ["C", "2i", 0.2605, 0.4058, 0.4458], ["C", "2i", 0.3631, 0.2439, 0.0345], ["C", "2i", 0.3826, 0.8426, 0.6361], ["C", "2i", 0.4197, 0.1127, 0.6761], ["C", "2i", 0.4392, 0.6714, 0.2771], ["C", "2i", 0.4506, 0.8309, 0.2971], ["C", "2i", 0.4785, 0.9529, 0.6642], ["O", "2i", 0.0682, 0.7692, 0.4933], ["O", "2i", 0.0506, 0.3769, 0.736], ["O", "2i", 0.3026, 0.4649, 0.5304], ["Br", "2i", 0.2498, 0.6591, 0.9552]], "relaxed_in": "r²SCAN+rVV10", "starting_structure": "a measured one from the Crystallography Open Database"}, "values": {"mean_charges_e": {"N": -1.0, "H": 0.12, "Re": 1.55, "C": 0.39, "O": -1.22, "Br": -0.74}, "charges_of_unlike_sites_e": {"N1": -1.13, "N2": -0.89, "N3": -1.15, "N4": -0.84, "H1": 0.44, "H2": 0.04, "H3": 0.06, "H4": 0.07, "H5": 0.09, "H6": 0.04, "H7": 0.05, "H8": 0.06, "H9": 0.1, "H10": 0.43, "H11": 0.04, "H12": 0.05, "H13": 0.06, "H14": 0.02, "H15": 0.43, "H16": 0.05, "H17": 0.08, "H18": 0.06, "C1": 0.86, "C2": 0.84, "C3": 0.31, "C4": 0.37, "C5": 0.3, "C6": 0.85, "C7": 0.32, "C8": -0.02, "C9": -0.02, "C10": -0.03, "C11": 0.42, "C12": 0.48}, "mean_basin_volumes_Å3": {"N": 10.8, "H": 5.9, "Re": 13.7, "C": 9.3, "O": 19.2, "Br": 42.1}}, "ground_state": {"method": "r²SCAN+rVV10", "program": "our DFT code", "energy_above_hull_meV_per_atom": 156, "magnetic_order": "none"}, "notes_on_the_results": {"notes": ["The basins leave out 2% of the cell, where the density is under 0.001 electrons per bohr³.", "The remaining notes are on the crystal's structure and ground state.", "Its volume ends 5% smaller than in the measured structure from which it began. The calculation leaves out thermal and zero-point expansion."]}, "run_times": {"this_property": ["Our DFT code, r²SCAN+rVV10 single point with Bader charges (78 atoms, 60 k-points): 57 s on 16 vCPUs (Intel Xeon)."]}}